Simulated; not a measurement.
{"reaction": "Ir(MeCp)(chd) + H2O → Ir(OH)(chd) + MeCpH", "what": "Exchange of MeCp in (1,3-cyclohexadiene)(methylcyclopentadienyl)iridium with H2O, in the gas", "ligands": {"MeCp": "methylcyclopentadienyl", "chd": "1,3-cyclohexadiene", "OH": "hydroxo"}, "about": "Each species is calculated as one uncharged molecule in vacuum, in its lowest form found, whatever its form in a real solid, liquid or vapour. Molecules are chosen to fill series, and some have never been made.", "series": ["Exchange of MeCp in Ir(MeCp)(chd) with a co-reactant, in the gas"], "method": {"program": "The DFT code, in Gaussian basis sets, with all electrons and scalar relativity (X2C).", "structures": "Shapes, conformers and spins were searched with the learned potential OrbMol-v2. The lowest few of each spin were then relaxed in PBE0-D3(BJ), which also gave the harmonic vibrations. That used x2c-TZVPPall on C and H, and the energies' basis on other atoms.", "energies": "Single points on those structures, each with a search for lower electronic states, in x2c-TZVPPall (quadruple zeta from K on) with added diffuse functions, and with no counterpoise correction. Open shells are unrestricted, and so is a singlet where that lowers it. Each species has the spin that is lowest in ωB97M-V, which is the main method. ωB97M(2) is a double hybrid. Its second-order term can fail badly for a partly filled d shell, above all in the first row.", "CCSD(T)": "On restricted Hartree–Fock orbitals, in x2c-TZVPPall, plus MP2's change on going to x2c-QZVPPall with added diffuse functions. Hf to Hg instead have cc-pwCVTZ-PP and cc-pwCVQZ-PP, with core potentials. The valence is correlated, with any shells just under it, and the rest is frozen. It isn't extrapolated to a complete basis.", "thermal_terms": "An ideal gas at 1 bar, of rigid rotors with PBE0-D3(BJ)'s unscaled harmonic vibrations. The entropy of modes under about 100 cm⁻¹ is damped by Grimme's formula. Only one conformer counts, so entropies and free energies of floppy molecules are rough. All the methods share these terms, and the spin–orbit shift.", "charges_and_bond_orders": "Intrinsic charges and spin populations come from the DFT code's own form of intrinsic atomic orbitals, and bond orders are Wiberg–Mayer indices in similar orbitals.", "spin_orbit_coupling": "Its shift is that of self-consistent two-component PBE0, in a triple-zeta basis with spin–orbit core potentials on heavy atoms. A light degenerate radical has its first-order lowering instead, and a free F, Cl or Br atom has its hydride's shift plus that lowering (an atom's from the DFT code's built-in PBE atom)."}, "check_against_measurements": "This reaction counts as unchecked, as the check had too few cases like it. On 30 measured exchange enthalpies (nearly all the mean, per ligand, of replacing all of a centre's halides, methyls or hydrides with HF or water), ωB97M-V is off by a mean of 5 kJ/mol (11%), and passes the marks that were set beforehand.", "check_of_the_search": "Of 139 random reactions that were searched again, with 2.5 times the effort and other random starts, 0 of 263 species and 2 of 32 saddles came out over 4 kJ/mol lower. The largest fall in a barrier was 41 kJ/mol (13%). The reaction enthalpies moved by a mean of 0.1 kJ/mol (0.04%). That leaves out 1 whose repeat hadn't ended.", "products_less_reactants": {"enthalpy_at_298_K_kJ_per_mol": {"ωB97M-V": 195.0, "PBE0-D3(BJ)": 188.8, "r²SCAN-D4": 165.8, "ωB97M(2)": 212.0, "CCSD(T)": 191.2}, "agreement": "The 5 values agree on its sign. They span 46 kJ/mol, or 24% of ωB97M-V's.", "its_parts_kJ_per_mol": {"ωB97M-V electronic energy": 196.7, "spin–orbit shift": -0.3, "PBE0-D3(BJ) zero-point energy": 1.9, "heating to 298 K": -3.2}, "PBE0-D3(BJ)_entropy_at_298_K_J_per_mol_K": 44, "ωB97M-V_Gibbs_energy_at_1_bar_kJ_per_mol": {"298 K": 182, "500 K": 172, "700 K": 163}, "D3(BJ)_dispersion's_part_of_PBE0's_value_kJ_per_mol": 16.7}, "barrier": {"path": "One step, in the reactant's spin, in which one molecule of the co-reactant binds to the centre, and passes a hydrogen to the leaving ligand's donor atom. No other mechanism was searched, and one may be faster. Any complex of the two reactants isn't calculated here. Where a Lewis acid meets a base such as NH3 or H2O, the barrier from their complex can be higher by 100 kJ/mol or more.", "search": "It's the lowest found in 24 tries with the learned potential OrbMol-v2, refined in PBE0-D3(BJ). Only the potential's own saddle, which lies close by, was followed downhill to both sides.", "check_against_measurements": "This kind of step is unchecked, as the check had no such case. A check on 9 measured activation energies (of β-hydride elimination from alkyls of B, Al and Ga, and of the decay of SiH4, Si2H6 and GeH4) missed its marks, as only 5 gave a saddle in PBE0. With ωB97M-V added for such saddles, 9 of the same cases give one, and ωB97M-V is off by a mean of 10 kJ/mol (6.3%), and most on Si2H6, whose saddle lies under its products. Its changes between like molecules are 83% off, and too few are clear for a verdict.", "notes": ["In enthalpy the saddle lies below the separate products, so parting those takes more than this barrier."], "from_the_separate_reactants_to_the_saddle_without_tunnelling": {"enthalpy_at_298_K_kJ_per_mol": {"ωB97M-V": 167.1, "PBE0-D3(BJ)": 149.5, "r²SCAN-D4": 122.6, "ωB97M(2)": 169.1, "CCSD(T)": 166.2}, "agreement": "The 5 values agree on its sign. They span 47 kJ/mol, or 28% of ωB97M-V's.", "its_parts_kJ_per_mol": {"ωB97M-V electronic energy": 177.8, "spin–orbit shift": -1.8, "PBE0-D3(BJ) zero-point energy": -4.4, "heating to 298 K": -4.5}, "PBE0-D3(BJ)_entropy_at_298_K_J_per_mol_K": -151, "ωB97M-V_Gibbs_energy_at_1_bar_kJ_per_mol": {"298 K": 212, "500 K": 244, "700 K": 276}, "D3(BJ)_dispersion's_part_of_PBE0's_value_kJ_per_mol": -9.3}, "saddle_in_PBE0-D3(BJ)": {"imaginary_wavenumber_cm⁻¹": 1002, "breaking": [{"bond": "O–H", "length_Å": 1.328, "order": 0.33}, {"bond": "Ir–C", "length_Å": 3.009, "order": 0.03}], "forming": [{"bond": "C–H", "length_Å": 1.285, "order": 0.5}, {"bond": "Ir–O", "length_Å": 2.077, "order": 0.39}], "moving_hydrogen's_intrinsic_charge_e": 0.29, "centre's_intrinsic_charge_e": 0.77, "atoms_Å": "Ir 0.000 0.000 0.000; C -0.177 0.059 3.003; C -1.229 1.000 2.696; C -2.588 0.965 3.294; C -0.809 1.832 1.677; C 0.583 1.569 1.384; C 0.949 0.444 2.147; H -0.021 -0.323 4.007; H -3.091 0.021 3.065; H -3.211 1.778 2.922; H -2.539 1.040 4.383; H -1.408 2.606 1.217; H 1.255 2.257 0.895; H 1.957 0.073 2.259; C 2.025 -0.940 -1.992; C 2.126 0.586 -2.054; C 0.848 1.211 -1.542; C -0.424 0.696 -1.933; C -0.526 -0.726 -1.888; C 0.691 -1.344 -1.417; H 2.816 -1.354 -1.365; H 2.147 -1.389 -2.984; H 2.329 0.931 -3.074; H 2.957 0.939 -1.440; H 0.891 2.287 -1.396; H -1.292 1.318 -2.115; H -1.455 -1.247 -2.078; H 0.611 -2.386 -1.119; O -0.719 -1.566 1.158; H -0.617 -0.939 2.324; H -1.619 -1.782 0.905"}}, "rates": {"method": "Transition-state theory for this one path, with no tunnelling or recrossing, for a free precursor molecule in 100 Pa of the co-reactant. It's capped where the step or its reverse would outrun the collisions of hard spheres 5 Å across. Where the two bind by over about 90 kJ/mol, most of the precursor can be held as their complex, and reacts more slowly than this. It's the forward rate alone, in the high-pressure limit, so a small molecule at a reactor's pressure can be far slower, and a surface far faster. The rates aren't checked against measurements, and an error of 10 kJ/mol changes one 8-fold at 300 °C. The methods share their entropies, whose error can be tenfold too, and isn't in the spread.", "200 °C": {"log10_of_the_rate_per_s": {"ωB97M-V": -16.5, "PBE0-D3(BJ)": -14.6, "r²SCAN-D4": -11.6, "ωB97M(2)": -16.7, "CCSD(T)": -16.4}, "spread_across_methods_in_powers_of_ten": 5.1, "in_ωB97M-V": {"set_by": "the saddle", "ΔH_kJ_per_mol": 167, "log10_of_the_prefactor_of_exp(−ΔH/RT)_per_s": 1.9}}, "300 °C": {"log10_of_the_rate_per_s": {"ωB97M-V": -13.3, "PBE0-D3(BJ)": -11.7, "r²SCAN-D4": -9.2, "ωB97M(2)": -13.4, "CCSD(T)": -13.2}, "spread_across_methods_in_powers_of_ten": 4.2, "in_ωB97M-V": {"set_by": "the saddle", "ΔH_kJ_per_mol": 168, "log10_of_the_prefactor_of_exp(−ΔH/RT)_per_s": 2.0}}, "400 °C": {"log10_of_the_rate_per_s": {"ωB97M-V": -11.0, "PBE0-D3(BJ)": -9.6, "r²SCAN-D4": -7.5, "ωB97M(2)": -11.1, "CCSD(T)": -10.9}, "spread_across_methods_in_powers_of_ten": 3.6, "in_ωB97M-V": {"set_by": "the saddle", "ΔH_kJ_per_mol": 168, "log10_of_the_prefactor_of_exp(−ΔH/RT)_per_s": 2.1}}}, "species": [{"species": "Ir(MeCp)(chd)", "name": "(1,3-cyclohexadiene)(methylcyclopentadienyl)iridium", "formula": "C12H15Ir", "spin": "singlet", "spins_tried": ["singlet", "triplet"], "starts_relaxed": {"by the learned potential": 54, "by DFT, until clearly higher": 6}, "in_PBE0-D3(BJ)": {"bonds_to_the_centre": [{"ligand": "MeCp", "count": 1, "binds": "by 5 of its 5 possible donor atoms", "distances_Å": {"Ir–C": [2.173, 2.184, 2.195, 2.249, 2.252]}, "sum_of_those_bonds'_orders": 1.39, "ligand's_intrinsic_charge_e": -0.36}, {"ligand": "chd", "count": 1, "binds": "by 4 of its 4 possible donor atoms", "distances_Å": {"Ir–C": [2.104, 2.106, 2.119, 2.121]}, "sum_of_those_bonds'_orders": 1.98, "ligand's_intrinsic_charge_e": -0.41}], "angles_degrees": {"MeCp–Ir–chd": [175]}, "centre's_charge_e": {"intrinsic": 0.76, "Bader": 0.54}, "dipole_moment_D": 1.13, "highest_filled_level_eV": -5.67, "orbital_gap_eV": 5.47, "zero_point_energy_kJ_per_mol": 624.0, "entropy_at_298_K_J_per_mol_K": 450, "strongest_harmonic_infrared_bands_[cm⁻¹,km/mol]": [[3015, 30], [3030, 126], [3049, 33], [3089, 36], [3139, 61]], "atoms_Å": "Ir 0.000 0.000 0.000; C -2.000 0.080 1.025; C -1.560 -1.269 0.880; C -2.289 -2.362 0.179; C -0.340 -1.409 1.619; C -0.026 -0.130 2.180; C -1.060 0.781 1.826; H -2.896 0.493 0.587; H -2.875 -1.972 -0.654; H -2.975 -2.868 0.864; H -1.595 -3.105 -0.213; H 0.216 -2.322 1.754; H 0.836 0.098 2.788; H -1.109 1.822 2.104; C 1.606 -1.302 -2.245; C 2.654 -0.591 -1.389; C 1.988 0.484 -0.559; C 1.057 1.394 -1.172; C 0.080 0.732 -1.971; C 0.244 -0.698 -1.986; H 1.850 -1.231 -3.312; H 1.571 -2.367 -2.007; H 3.441 -0.149 -2.011; H 3.149 -1.298 -0.720; H 2.618 0.914 0.215; H 1.015 2.457 -0.973; H -0.752 1.259 -2.419; H -0.589 -1.258 -2.404"}}, {"species": "H2O", "name": "water", "formula": "H2O", "smiles": "O", "spin": "singlet"}, {"species": "Ir(OH)(chd)", "name": "(1,3-cyclohexadiene)(hydroxo)iridium", "formula": "C6H9IrO", "spin": "singlet", "spins_tried": ["singlet", "triplet"], "starts_relaxed": {"by the learned potential": 54, "by DFT, until clearly higher": 2}, "in_PBE0-D3(BJ)": {"bonds_to_the_centre": [{"ligand": "OH", "count": 1, "distances_Å": {"Ir–O": 1.875}, "bond_order": 0.74, "relaxed_force_constant_N_per_m": 385, "ligand's_intrinsic_charge_e": -0.45}, {"ligand": "chd", "count": 1, "binds": "by 4 of its 4 possible donor atoms", "distances_Å": {"Ir–C": [2.063, 2.064, 2.111, 2.111]}, "sum_of_those_bonds'_orders": 2.35, "ligand's_intrinsic_charge_e": -0.14}], "angles_degrees": {"O–Ir–chd": [169]}, "centre's_charge_e": {"intrinsic": 0.59, "Bader": 0.62}, "dipole_moment_D": 2.21, "highest_filled_level_eV": -6.09, "orbital_gap_eV": 5.07, "zero_point_energy_kJ_per_mol": 365.9, "entropy_at_298_K_J_per_mol_K": 370, "strongest_harmonic_infrared_bands_[cm⁻¹,km/mol]": [[500, 52], [615, 61], [665, 215], [3045, 58], [3898, 93]], "atoms_Å": "Ir 0.000 0.000 0.000; O 0.395 -1.831 -0.089; H 0.747 -2.239 -0.880; C 1.040 2.056 -1.831; C -0.386 1.777 -2.314; C -1.201 1.188 -1.186; C -1.147 1.768 0.124; C 0.167 2.025 0.570; C 1.175 1.653 -0.381; H 1.763 1.491 -2.422; H 1.305 3.114 -1.940; H -0.378 1.072 -3.148; H -0.875 2.687 -2.679; H -2.157 0.762 -1.477; H -1.994 1.829 0.794; H 0.375 2.292 1.598; H 2.193 1.613 -0.002"}}, {"species": "MeCpH", "name": "1-methylcyclopentadiene", "formula": "C6H8", "smiles": "CC1=CC=CC1", "spin": "singlet"}], "run_times": ["search over shapes, conformers and spins, with the learned potential OrbMol-v2, 4 runs (3 to 28 atoms): 13 to 355 s each on 4 vCPUs (AMD EPYC).", "PBE0-D3(BJ) relaxations and vibrations, in the DFT code (28 atoms): 721 s on 16 vCPUs (AMD EPYC).", "single points in four functionals, with PBE0's charges and bond orders, in the DFT code, 2 runs (28 to 31 atoms): 167 to 210 s each on 16 vCPUs (AMD EPYC).", "PBE0-D3(BJ) relaxations and vibrations, in the DFT code, 2 runs (3 to 14 atoms): 7 to 38 s each on 4 vCPUs (AMD EPYC).", "single points in four functionals, with PBE0's charges and bond orders, in the DFT code, 2 runs (3 to 14 atoms): 13 to 54 s each on 4 vCPUs (AMD EPYC).", "PBE0-D3(BJ) relaxations and vibrations, in the DFT code (17 atoms): 310 s on 8 vCPUs (AMD EPYC).", "single points in four functionals, with PBE0's charges and bond orders, in the DFT code (17 atoms): 276 s on 8 vCPUs (AMD EPYC).", "PBE0 single points without and with spin–orbit coupling, in the DFT code, 2 runs (17 to 28 atoms): 19 to 24 s each on 8 vCPUs (AMD EPYC).", "CCSD(T) in a triple-zeta basis, and MP2 in a quadruple-zeta one, in the DFT code (28 atoms): 76 s on one H200.", "PBE0 single points without and with spin–orbit coupling, in the DFT code, 2 runs (3 to 14 atoms): 3 to 6 s each on 4 vCPUs (AMD EPYC).", "CCSD(T) in a triple-zeta basis, and MP2 in a quadruple-zeta one, in the DFT code (3 atoms): 3 s on 4 vCPUs (AMD EPYC).", "CCSD(T) in a triple-zeta basis, and MP2 in a quadruple-zeta one, in the DFT code (17 atoms): 244 s on 32 vCPUs (AMD EPYC).", "CCSD(T) in a triple-zeta basis, and MP2 in a quadruple-zeta one, in the DFT code (14 atoms): 27 s on 16 vCPUs (AMD EPYC).", "search for the saddle point, with the learned potential OrbMol-v2 (31 atoms): 559 s on 4 vCPUs (Intel Xeon).", "PBE0-D3(BJ) saddle search and vibrations, in the DFT code (31 atoms): 361 s on 16 vCPUs (AMD EPYC).", "PBE0 single points without and with spin–orbit coupling, in the DFT code (31 atoms): 20 s on 16 vCPUs (AMD EPYC).", "CCSD(T) in a triple-zeta basis, and MP2 in a quadruple-zeta one, in the DFT code (31 atoms): 128 s on one H100."]}